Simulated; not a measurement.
{"formula": "VCr3Al2C2", "space_group": "P3m1", "property": "relaxed structure and formation energy", "method": {"name": "r²SCAN", "program": "dft", "known_error": "On magnetic metals in our tests, it missed measured formation enthalpies by 0.08 eV per atom and volumes by 2% on average. Its competing phases and elements may have used any of our builds. Put on one zero, their energies agreed within 0.13 meV per atom in nine of ten, but about one magnetic run in fifty ended in another state."}, "notes": ["A learned potential took the relaxation's first steps, and DFT finished it. No distortion of lower symmetry was looked for, except any that an order of spins or orbitals brings, so the crystal may be unstable against one.", "The hull is built from a list of measured and predicted phases of these elements, in the same method. Most of those were relaxed by a learned potential and then loosely by DFT, which in a few left the potential's cell as it was.", "In our tests the cohesive energies of 22 transition metals missed by 0.4 eV per atom on average, and a compound carries its elements' errors in proportion.", "The states at the Fermi level are averaged over about 0.1 eV.", "A label such as Cr1 counts that element's sites, in the structure's order.", "The formation energy is relative to bcc V, antiferromagnetic bcc Cr, fcc Al and graphite.", "Our list of phases has no other structure of this formula, so none was compared.", "r²SCAN puts the magnetic metals Cr, Fe and Co too low in energy beside many of their compounds, so one that has been made can seem unstable, most of all where that element is among its competing phases. In our tests, the formation energies of CoSb, Co₂P, Zr₂Co, HfCo₂, FeGe, FeSi and Cr₃Si lay about 0.1 to 0.2 eV per atom above measured ones, but those of Pt's alloys with Cr or Fe (CrPt₃, FePt, FePt₃ and Fe₃Pt) lay about as far below.", "r²SCAN can give a metal moments that are too large, or that the real one lacks, and can choose the wrong order."], "caution": "Some of these results are doubtful; see the notes after them.", "structure": {"cell": {"a": 2.863, "c": 12.908}, "sites": [["V", "1a", 0, 0, 0], ["Cr", "1a", 0, 0, 0.3313], ["Cr", "1b", "1/3", "2/3", 0.5006], ["Cr", "1b", "1/3", "2/3", 0.8268], ["Al", "1a", 0, 0, 0.6627], ["Al", "1b", "1/3", "2/3", 0.1673], ["C", "1c", "2/3", "1/3", 0.4157], ["C", "1c", "2/3", "1/3", 0.9124]], "relaxed_in": "r²SCAN", "before_relaxation": {"source": "a calculated one, made by putting other elements into a structure from the Materials Project or the Crystallography Open Database and relaxing it with the learned potential PET-OMat", "space_group": "P3m1", "cell": {"a": 2.857, "c": 12.835}, "sites": [["V", "1a", 0, 0, 0], ["Cr", "1a", 0, 0, 0.3328], ["Cr", "1b", "1/3", "2/3", 0.4994], ["Cr", "1b", "1/3", "2/3", 0.8283], ["Al", "1a", 0, 0, 0.6636], ["Al", "1b", "1/3", "2/3", 0.1704], ["C", "1c", "2/3", "1/3", 0.4162], ["C", "1c", "2/3", "1/3", 0.9109]]}}, "values": {"formation_energy_eV_per_atom": -0.237, "energy_above_hull_meV_per_atom": 48, "cohesive_energy_eV_per_atom": 4.93, "band_gap_eV": 0.0, "states_at_fermi_level_per_eV_per_atom": 0.53, "unenhanced_sommerfeld_coefficient_mJ_per_K2_per_mol_of_atoms": 1.26, "density_g_per_cm3": 5.16, "volume_Å3_per_atom": 11.45, "magnetic_order": "antiferromagnetic", "kind_of_order_is_decided_in_this_method": true, "net_moment_μB_per_formula_unit": 0.0, "dimensions_of_bonding": 3, "is_polar": true, "nearest_neighbours_Å": {"Cr–C": 1.98, "V–C": 2.0, "Cr–Al": 2.67}, "neighbours": {"V": "3 C at 2.00 Å, 3 Al at 2.72 Å, 3 Cr at 2.78 Å and 6 V at 2.86 Å", "Cr1 and Cr2": "3 C at 1.98 Å, 3 Al at 2.67 to 2.69 Å and 9 Cr at 2.74 to 2.86 Å", "Cr3": "3 C at 1.99 Å, 3 Al at 2.69 Å, 3 V at 2.78 Å and 6 Cr at 2.86 Å", "Al1": "6 Cr (3 at 2.67 and 3 at 2.69 Å) and 6 Al at 2.86 Å [anticuboctahedron]", "Al2": "3 Cr at 2.69 Å, 3 V at 2.72 Å and 6 Al at 2.86 Å [anticuboctahedron]", "C1": "6 Cr at 1.98 Å [CCr₆ octahedron]", "C2": "3 Cr at 1.99 Å and 3 V at 2.00 Å [CCr₃V₃ octahedron]"}, "lowest_mixture_of_other_formulas": [{"formula": "VCr2AlC2", "space_group": "P6_3/mmc", "share_of_atoms": 0.75, "formation_energy_eV_per_atom": -0.304, "structure_is_from": "our own calculations"}, {"formula": "CrAl", "space_group": "Pm-3m", "share_of_atoms": 0.25, "formation_energy_eV_per_atom": -0.232, "structure_is_by_analogy": true}], "energy_above_that_mixture_meV_per_atom": 48}, "notes_on_the_results": {"notes": ["Through its 3 C, V shares edges with 3 Cr, and corners with 6 V (V–C–V 91°) and 3 Cr. Through their 3 C, Cr1 and Cr2 each share edges with 3 Cr, and corners with 9 Cr (Cr–C–Cr 92 to 180°). Through its 3 C, Cr3 shares edges with 3 V, and corners with 3 V and 6 Cr (Cr–C–Cr 92°). That count leaves out Al.", "In its magnetic order, a distortion strains the crystal by up to 0.3% and shifts atoms by up to 0.04 Å, which is averaged out in the structure that is given."]}, "run_times": {"relaxation_and_ground_state": ["The learned potential PET-OMat, first guess at the structure, which DFT may not use (8 atoms): 11 s on 4 vCPUs (AMD EPYC).", "r²SCAN single point, 18 runs (8 atoms): from 10 s (128 k-points, spin-polarised) to 41 s (972 k-points, spin-polarised) on 4 vCPUs (AMD EPYC), summing to 7.5 min.", "r²SCAN single point, 16 runs (16 atoms, spin-polarised): from 17 s (384 k-points, light settings) to 68 s (288 k-points, light settings) on 16 vCPUs (AMD EPYC), summing to 10 min.", "r²SCAN relaxation, 8 runs (spin-polarised): from 12 s (8 atoms, 441 k-points, 5 steps) to 44 s (16 atoms, 240 k-points, 7 steps) on 16 vCPUs (AMD EPYC), summing to 3.4 min.", "r²SCAN single point with band energies (16 atoms, 648 k-points, bands at 362 k-points, spin-polarised): 76 s on 16 vCPUs (AMD EPYC).", "Together these used 4.5 vCPU-hours."]}}